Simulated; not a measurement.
{"film": "Cu", "face": "Cu(111)", "precursor": "Cu(P(CH3)3)(acac)", "co_reactants": ["H2O2"], "abbreviations": {"Hacac": "acetylacetone (enol), C5H8O2", "acac": "acetylacetonate, C5H7O2"}, "about": "A calculated cycle of thermal atomic layer deposition (ALD), in growth on one face of the film itself, so it says nothing of nucleation on another material. Its values are calculated, and use a measurement only where they say so. The precursor and the process may never have been tried, and volatility wasn't calculated. * marks an adsorbed species, (g) a gas and (s) a solid. Formulas show which atoms are joined, and no multiple bonds.", "caveat": "In rev-vdW-DF2's tests of this slab with Cl, CO and an adatom, a finer k-mesh than the energies' moved an energy of adsorption by up to 0.02 eV (1.4%), a wider cell (where the site was the same) by 0.03 eV (2.2%), and more held layers by 0.04 eV (3.0%), where the percentages are of those energies' mean size.", "series": ["Thermal ALD on Cu(111) with H2O2, in which the metal's precursor changes", "Thermal ALD on Cu(111) from Cu(P(CH3)3)(acac), in which the co-reactant changes", "Thermal ALD from Cu(P(CH3)3)(acac) and H2O2, in which the film or its face changes"], "conditions": "Cu(P(CH3)3)(acac) at 10 Pa for 2 s, then H2O2 at 100 Pa for 10 s, each followed by 5 s in vacuum.", "method": {"slab": "The slab was cut from the crystal at rev-vdW-DF2's lattice (a = 3.608 Å), and is 6.2 Å thick, with its lowest 50% of atoms held.", "dft": "Plane-wave PAW DFT in our DFT code. Each adsorbed fragment and each step was calculated alone on a slab about 11 to 14 Å wide. Learned potentials proposed poses and paths, and rev-vdW-DF2 gave the structures and the adsorbates' harmonic vibrations. r²SCAN+rVV10, optB88-vdW and RPBE are single points on those. optB88-vdW is close kin to rev-vdW-DF2, so their agreement shows little. RPBE has no dispersion, and can leave a molecule unbound on those structures, which acts as a false barrier to its landing, so its kinetics means little for bulky precursors.", "network": "The steps were listed by rule: the loss of each ligand, the scissions of small fragments, chosen transfers of H and of ligands, and the ways to volatile products. A step outside that list may be faster. A metal complex or silane that any of our cycles doses is taken only in the pose in which it lands, even where a step makes it on the face. Some have a form that is lower by 0.2 to about 2 eV, so such a step can be far too slow. A larger ligand breaks down only by the one or two routes that a rough search with the learned potential PET-MAD found easiest, and takes H in one order. That choice matters: for one Ru precursor, adding other cycles' carbon fragments cut the growth 7 to 600 times, and the precursor's own deposition thousands of times.", "rates": "Harmonic transition-state theory, on the adsorbates' own modes less a saddle's lowest, with those under 50 cm⁻¹ raised to that, and ideal gases with their full entropy. There's no tunnelling, and equivalent paths count once. Diffusion and a molecule's landing in its adsorbed state are assumed to have no barrier. An atom joins or leaves a solid, with no barrier, as a bare adatom. On a flat face a lone one usually lies well above the solid, so the last ligand may leave more easily at a real step or island. A metal atom can also do so with one of the face's O, as at a kink, and in a further run with one halogen. Either can give etching, which may or may not be real. Where DFT's layers of a compound film's own elements, or of Al or Zn, gather into islands, atoms also pass straight between those and the solids, which can speed etching as well as growth, though a step's values are a lone adatom's. Other atoms first have to leave theirs.", "simulation": "Our own mean-field rate equations, with 15 sites a nm² and nothing fitted to measurements, ran from the clean face for up to 100 cycles. Residues can go on building up for thousands, so even a growth that isn't marked as still changing may later fall, or stop. By-products never return, one with a metal, Si or B but no C or H leaves no faster than its vapour pressure in that functional allows (where it isn't also a reactant, and the calculated solids and 100 Pa of O2 can make it up; RPBE's is often many powers of ten above the others', and can give false etching), and the face keeps its structure. In a cycle, residues stay on top and block the face, and a solid that their chemical potentials favour is only noted. The precursor was also run by itself, on the steps that all its cycles on this face share, and once more with its metal's carbides, nitrides, oxides and phosphides free to grow and one atomic layer of the film within reach. Any carbon of its own can also become graphite, with no barrier, in a third such run, and in no other. In those three its own O, and its N except on a nitride, are crowded as its other fragments are. No other solid has a surface of its own, so the model can miss the growth of an oxide that ends a real window. The cycles ended sooner only where they repeated exactly, or were very slow to integrate. Any others are marked as still changing if their deposit varied by over 5% plus 0.005 atoms a nm² in the last 30, unless they swing. A swing's mean can depend on the time steps. Bare foreign adatoms that are under 1e-20 a site name no solid, unless the face also holds islands of them, or bare carbon chains.", "crowding": "A fragment's binding weakens as in DFT's layers of it, or of one with the same two or more atoms other than H, and steeply beyond the densest, which a small cell can make too sharp for a large ligand. Any other, and NH3, is raised by the layer's spreading pressure times its van der Waals footprint, and if it's volatile by at most its binding. Any attraction in DFT's layers is left out, unless single atoms gather into islands. A gas with a calculated vapour pressure counts as volatile above 1e-4 Pa, a sharp switch that can itself start or stop the growth. Only this cycle's own layers lend their curves, so another cycle on this face may crowd the same fragment differently. A molecule that may lie on top of the layer takes almost no room, so one that evaporates slowly can pile up past a layer. A metal complex's saddle is raised as its reactants are, and any other by the mean of its two sides. There are no hydrogen bonds between unlike species, so NH3 and H2O are hindered too much. In 5678 of our rev-vdW-DF2 calculations of a fragment or a saddle in a layer of another, made after this rule was chosen, the mean rise was 0.52 eV, and 0.80 eV by this rule, whose mean error was 0.50 eV (77% of the rises' mean size). 40% of those layers were of O, CO, Cl or F, and 75% on pure metals. A full layer can jam, since a step's products need their whole size in it, which can give a false lack of growth. Growth can be very sensitive to those sizes: making one residue 7% smaller cut one cycle's a hundredfold, and giving fragments that differ only in H their own sizes, in place of one, moved some onsets by over 200 K, in several functionals alike. The model also assumes that H crowds only H, that bare metal atoms crowd only each other, that a co-reactant's own O, N, halogen, Si, B, Al or Zn species crowd only each other (but for O beside a halide or oxide precursor), and that all the rest crowd each other. In DFT's layers those groups do crowd each other. The assumption stands in for a real layer's defects and for reactions on top of it, so the groups' amounts can add up to more than a real face holds. One further run has a single group. Where a layer was calculated in two cells, and its lone fragment binds more strongly in the wider one than in the narrower, that gain is left out, as is any smaller repulsion."}, "checks_against_measurements": ["This model missed our pass mark against published processes (70% of each outcome right, and temperatures within 50 K, better than guessing their median and 75% in order). So did an earlier version, whose cases guided its changes. It ran at its own doses, on flat faces, and is fitted to no case, but wasn't built blind to any. Growth counted, self-limited or not, at any temperature that the paper tried, unless one foreign solid stayed favoured. The figures are rev-vdW-DF2's. Its new cases are too few for a pass. Of 6 processes that grew the metal, it grew it in 3, but all of those are just old cases with one more dose. In 6 that grew an oxide or a nitride, it grew no metal, but nothing else either. For 7 precursors, its temperatures of decomposition were a mean 219 K from the published ones (42% of the absolute temperature; +162 K with its sign), or 120 K (23%; +40 K) if their carbon can become graphite, against 85 K for guessing their median. Many of the published ones are only upper bounds, and one is disputed. On the old cases, which are no test of the changes, it grew the metal in 19 of the 24 that did (RPBE in 4, and rev-vdW-DF2 in 2 if every adsorbate crowds every other), and wrongly in 3 of the 11 that didn't. It was off by 78 K (16%; +58 K) in 18 lowest reported temperatures of growth, against 47 K for guessing, and by 267 K (50%; +255 K) in 8 of decomposition, or 126 K (24%; +37 K) with graphite, against 86 K. Temperatures outside 50 to 650 °C count as those ends, and without graphite 9 of the 15 precursors didn't decompose below 650 °C. Most of the processes that grew the metal burn the ligands of Ru, Rh or Ir, and none confirms the model's growth from a chloride, or of a silicide or an aluminide.", "The model also missed our pass mark on published processes for Co, Cu, Ni, Pt, W and four nitrides, with no silicide or aluminide among them. They were listed beforehand, but the model was then changed after runs on closely related cycles, and a few weren't calculated. In rev-vdW-DF2 it grew the metal in 13 of 15 that did (7 if every adsorbate crowds every other, and 4 in RPBE), though two of those were only a Cu precursor's own decomposition. The count stayed at 13 until more of nitrogen's steps were added, which made it 14, but that came after these results had been seen, so the gain is no test. It grew the metal in just 2 of 12 more that had been set aside as poorer tests. It grew a conducting nitride in 2 of 10 that did, and only from 450 °C. Of 28 that gave an oxide, another nitride or nothing, it wrongly grew the conductor in 11 (4 with that crowding), and nothing in 14. With O₂ or O₃ as the only co-reactant, all 12 processes of Co, Cu, Ni and W really gave oxides, but it gave the metal in 7. It was off by a mean 122 K (23% of the absolute temperature; +89 K with its sign) in 11 lowest reported temperatures of growth, most of all on the nitrides, against 79 K for guessing their median. In 11 temperatures of decomposition, many only bounds and none on Cu or Ni, it was off by 264 K (51%; +264 K), or 135 K (26%; +84 K) with graphite, against 66 K. Those figures count as 650 °C the 2 that didn't grow below that, and the 7 that didn't decompose (1 with graphite).", "Against the tabulated enthalpies of 26 whole reactions of 12 precursors (halides, carbonyls and RuO₄), for each molecule of precursor, the mean absolute error was 1.57 eV (47% of the mean size) in rev-vdW-DF2, 1.59 (47%) in r²SCAN+rVV10, 1.94 (57%) in optB88-vdW and 1.76 (52%) in RPBE. Every one was too far uphill in every method, so the methods' spread doesn't show this error. VASP repeated three of them in all but RPBE, and was a further 0.05 to 0.36 eV uphill (2% to 13% of the error). In rev-vdW-DF2, 93 differences between them of over 0.3 eV (5.1 on average) were 15% off, and 95% had the right sign. So rev-vdW-DF2 missed our pass mark (0.5 eV and 15%). For 3 that burn two precursors' ligands, the mean absolute error was 5.53 eV (8.9% of the mean size) in rev-vdW-DF2, 4.46 (7.1%) in r²SCAN+rVV10, 5.67 (9.1%) in optB88-vdW and 4.88 (7.8%) in RPBE. So rev-vdW-DF2 missed our pass mark (the same).", "Against 15 barriers of small molecules on Ru, Rh, Ir and NiAl, derived from measurements (three are those of functionals that match molecular beams, one of them RPBE), the mean absolute error was 0.41 eV (46% of the mean size) in rev-vdW-DF2, 0.50 (55%) in r²SCAN+rVV10, 0.35 (39%) in optB88-vdW and 0.16 (18%) in RPBE. On average rev-vdW-DF2 put the 7 from the gas 0.56 eV (77%) too low, the 5 splittings on the surface 0.29 eV (31%) too low and the 3 recombinations 0.28 eV (22%) too high. In rev-vdW-DF2, 29 differences between them of over 0.2 eV (0.87 on average) were 58% off, and 86% had the right sign. So rev-vdW-DF2 missed our pass mark (0.2 eV and 25%, with differences under 50% off and 85% right in sign). RPBE met it. Trends between faces are barely tested. No measured case had a halogen, a precursor or a large ligand, or was on Mo or a silicide.", "Against 9 binding energies of H, O and small molecules on Ru, Rh and Ir, derived from measurements, the mean absolute error was 0.33 eV (29% of the mean size) in rev-vdW-DF2, 0.49 (43%) in r²SCAN+rVV10, 0.33 (29%) in optB88-vdW and 0.29 (25%) in RPBE. In rev-vdW-DF2, all of them were too strong. RPBE's error is mostly that of NH₃ and two alkanes, which it binds too weakly or not at all. In rev-vdW-DF2, 7 differences between them of over 0.2 eV (0.61 on average) were 25% off, and 100% had the right sign. So rev-vdW-DF2 missed our pass mark (0.2 eV and 25%, with differences under 50% off and 85% right in sign). Trends between faces are barely tested. No measured case had a halogen, a precursor or a large ligand, or was on Mo or a compound."], "this_network": {"fragments": 93, "steps": {"with a saddle": 166, "with no saddle on their lowest proposed path": 1, "with an estimated top": 2}, "layers": 13}, "how_steps_are_given": "Each functional's list is the reaction energy and the barrier (electronic, in eV), and log10 of the rate constant per second at 200, 300 and 400 °C. All are for the bare face, and count from reactants that lie apart, so crowding changes them. A rate is the constant times each reactant's coverage, and a landing's is for one site at its dose's pressure. The bonds and the prefactor are rev-vdW-DF2's, and the prefactor goes with the electronic barrier at 300 °C. The lists of fastest steps rank only scissions, chosen transfers and desorption, and not additions or most other reverse steps, which may be faster.", "cycle": {"simulation": "rev-vdW-DF2's at 50 °C", "outcome": "unlimited growth, with solid C favoured", "its last cycle's balance for each Cu atom, to two figures, without traces but with side reactions, which an endless supply of gas can make huge": "1.6 Cu(P(CH3)3)(acac)(g) + 2 H2O2(g) → Cu(s) + 0.55 Cu(acac)2(g) + 0.19 CH3C(O)CHCO(g) + 0.26 CH3C(O)CHO(g) + 1.6 P(CH3)3(g) + 0.6 CO2(g) + 0.1 CO(g) + 2.7 H2O(g)", "route": "One closed route along that cycle's net flows, for one unit of Cu. Others run beside it, so its net reaction needn't be the balance. On balance this route takes up no H2O2.", "net": {"reaction": "2 Cu(P(CH3)3)(acac)(g) → Cu(s) + Cu(acac)2(g) + 2 P(CH3)3(g)", "electronic energy, and free energy at 200, 300 and 400 °C with each gas at 1 bar, in eV": {"rev-vdW-DF2": [0.54, -0.07, -0.18, -0.28], "r²SCAN+rVV10": [0.28, -0.33, -0.44, -0.55], "optB88-vdW": [0.55, -0.06, -0.17, -0.28], "RPBE": [0.63, 0.02, -0.09, -0.19]}, "agreement": "The functionals agree on the sign at 300 °C, where they differ by up to 0.35 eV, or 159% of its mean size.", "by_other_methods": {"about": "Enthalpy at 298 K, partly from measurement. The gases and the solid's free atoms are in each method, in Gaussians, with rev-vdW-DF2's vibrations. The atoms condense by their elements' measured enthalpies of sublimation (CRC Handbook, 2000), and a compound forms from its elements in rev-vdW-DF2. It has no spin–orbit coupling, whose lowering of a heavy atom would put deposition further downhill. No rate or simulation uses it. Against the tabulated enthalpies of 12 reductions of gaseous halides and oxides by H₂, the mean absolute error was 0.46 eV (20% of the mean size) in ωB97M-V, 0.55 (23%) in ωB97M(2) and 0.35 (15%) in CCSD(T). So ωB97M-V missed our pass mark (0.5 eV and 15%). On the 26 reactions by which the slabs' methods were checked, the mean absolute error was 0.72 eV (21% of the mean size) in ωB97M-V, 0.85 (25%) in ωB97M(2) and 0.32 (9.4%) in CCSD(T). On the 3 that burn ligands, the mean absolute error was 1.68 eV (2.7% of the mean size) in ωB97M-V, 1.68 (2.7%) in ωB97M(2) and 0.32 (2.1%) in CCSD(T) (on the 1 that gave a value). No scored case had Rh or Ir.", "enthalpy_at_25_°C_eV": {"ωB97M-V": 0.35, "ωB97M(2)": 1.18}}}, "doses": [{"dose": "Cu(P(CH3)3)(acac)", "sum": "2 Cu(P(CH3)3)(acac)(g) → Cu(s) + Cu(acac)2(g) + 2 P(CH3)3(g)", "steps": [{"step": "Cu(P(CH3)3)(acac)(g) → Cu(P(CH3)3)(acac)*", "times": "2", "rev-vdW-DF2": [-1.8, 0.0, 3.7, 3.7, 3.6], "r²SCAN+rVV10": [-2.34, 0.0, 3.7, 3.7, 3.6], "optB88-vdW": [-2.01, 0.0, 3.7, 3.7, 3.6], "RPBE": [0.26, 0.26, -4.7, -4.1, -3.6]}, {"step": "Cu(P(CH3)3)(acac)* → Cu(acac)* + P(CH3)3*", "times": "2", "rev-vdW-DF2": [-0.07, 0.37, 8.0, 8.7, 9.2], "r²SCAN+rVV10": [-0.1, 0.32, 8.6, 9.2, 9.6], "optB88-vdW": [0.0, 0.39, 7.8, 8.6, 9.1], "RPBE": [-0.36, 0.61, 5.4, 6.6, 7.4], "bonds_at_the_saddle": "Cu–P 2.53 Å", "log10_prefactor": 12.0}, {"step": "Cu(acac)* → Cu* + acac*", "rev-vdW-DF2": [0.57, 0.67, 5.7, 7.0, 7.8], "r²SCAN+rVV10": [0.52, 0.65, 5.9, 7.1, 7.9], "optB88-vdW": [0.53, 0.62, 6.3, 7.4, 8.2], "RPBE": [0.96, 1.08, 1.3, 3.3, 4.7], "bonds_at_the_saddle": "Cu–O 2.54 Å", "log10_prefactor": 12.8}, {"step": "Cu(acac)* + acac* → Cu(acac)2*", "rev-vdW-DF2": [0.04, 0.14, 10.9, 11.1, 11.3], "r²SCAN+rVV10": [0.05, 0.14, 10.8, 11.1, 11.3], "optB88-vdW": [-0.02, 0.09, 11.4, 11.6, 11.7], "RPBE": [0.54, 0.54, 7.2, 8.2, 9.0], "bonds_at_the_saddle": "Cu–O 2.41 Å", "log10_prefactor": 12.4}, {"step": "Cu(acac)2* → Cu(acac)2(g)", "rev-vdW-DF2": [1.55, 1.55, 1.6, 4.4, 6.4], "r²SCAN+rVV10": [2.0, 2.0, -3.2, 0.4, 2.9], "optB88-vdW": [1.8, 1.8, -1.0, 2.2, 4.5], "RPBE": [-0.94, 0.0, 13.0, 13.1, 13.1], "log10_prefactor": 18.0}, {"step": "P(CH3)3* → P(CH3)3(g)", "times": "2", "rev-vdW-DF2": [1.46, 1.46, 1.7, 4.2, 6.0], "r²SCAN+rVV10": [1.77, 1.77, -1.5, 1.5, 3.7], "optB88-vdW": [1.51, 1.51, 1.2, 3.8, 5.6], "RPBE": [0.48, 0.48, 12.2, 12.8, 13.1], "log10_prefactor": 17.1}, {"step": "Cu* → Cu(s)", "reaction_energy_eV": {"rev-vdW-DF2": -0.81, "r²SCAN+rVV10": -0.97, "optB88-vdW": -0.76, "RPBE": -0.7}}]}]}, "competing_reactions": {"fastest_steps_of_each_reactant_and_ligand": {"Cu(P(CH3)3)(acac)*": [{"step": "Cu(P(CH3)3)(acac)* → Cu(P(CH3)3)* + acac*", "rev-vdW-DF2": [0.33, 0.37, 9.1, 9.7, 10.2], "r²SCAN+rVV10": [0.28, 0.33, 9.5, 10.1, 10.5], "optB88-vdW": [0.36, 0.37, 9.0, 9.7, 10.2], "RPBE": [0.06, 0.37, 9.0, 9.7, 10.2], "bonds_at_the_saddle": "Cu–O 2.34 Å", "log10_prefactor": 13.0}, {"step": "Cu(P(CH3)3)(acac)* + O* → Cu(CH3C(O)CHC(CH2)O)(P(CH3)3)* + OH*", "rev-vdW-DF2": [-0.23, 0.44, 8.8, 9.3, 9.7], "r²SCAN+rVV10": [-0.44, 0.42, 8.9, 9.5, 9.9], "optB88-vdW": [-0.15, 0.49, 8.2, 8.9, 9.4], "RPBE": [0.11, 0.65, 6.5, 7.4, 8.1], "bonds_at_the_saddle": "C–H 1.42 Å, H–O 1.20 Å", "log10_prefactor": 13.2}, {"step": "Cu(P(CH3)3)(acac)* → Cu(acac)* + P(CH3)3*", "values": "as above"}, {"step": "Cu(P(CH3)3)(acac)* → Cu(P(CH3)3)(acac)(g)", "rev-vdW-DF2": [1.8, 1.8, -0.5, 2.7, 4.9], "r²SCAN+rVV10": [2.34, 2.34, -6.2, -2.0, 1.0], "optB88-vdW": [2.01, 2.01, -2.7, 0.9, 3.4], "RPBE": [-0.26, 0.0, 13.0, 13.1, 13.1], "log10_prefactor": 18.6}], "H2O2*": [{"step": "acac* + H2O2* → Hacac* + OOH*", "rev-vdW-DF2": [-0.2, 0.0, 13.0, 12.8, 12.4], "r²SCAN+rVV10": [-0.1, 0.0, 12.4, 12.1, 11.8], "optB88-vdW": [-0.19, 0.0, 13.0, 12.9, 12.5], "RPBE": [-0.18, 0.03, 10.9, 10.8, 10.7], "bonds_at_the_saddle": "O–H 1.40 Å, O–H 1.10 Å", "log10_prefactor": 12.8}, {"step": "H2O2* → 2 OH*", "rev-vdW-DF2": [-3.24, 0.08, 11.9, 12.0, 12.1], "r²SCAN+rVV10": [-3.82, 0.05, 12.1, 12.2, 12.3], "optB88-vdW": [-3.26, 0.07, 11.9, 12.0, 12.1], "RPBE": [-2.69, 0.2, 10.6, 10.9, 11.2], "bonds_at_the_saddle": "O–O 1.53 Å", "log10_prefactor": 12.7}, {"step": "H2O2* → H2O2(g)", "rev-vdW-DF2": [0.38, 0.38, 11.4, 12.0, 12.3], "r²SCAN+rVV10": [0.54, 0.54, 9.8, 10.6, 11.2], "optB88-vdW": [0.42, 0.42, 11.1, 11.7, 12.1], "RPBE": [-0.07, 0.0, 13.0, 13.1, 13.1], "log10_prefactor": 15.3}], "acac*": [{"step": "acac* + H2O2* → Hacac* + OOH*", "values": "as above"}, {"step": "acac* + O* → CH3C(O)CHC(CH2)O* + OH*", "rev-vdW-DF2": [-0.13, 0.46, 8.0, 8.6, 9.1], "r²SCAN+rVV10": [-0.33, 0.42, 8.5, 9.0, 9.4], "optB88-vdW": [-0.01, 0.51, 7.5, 8.2, 8.7], "RPBE": [0.37, 0.72, 5.2, 6.3, 7.1], "bonds_at_the_saddle": "C–H 1.44 Å, H–O 1.20 Å", "log10_prefactor": 12.7}, {"step": "acac* → CH3C(O)CHC(CH2)O* + H*", "rev-vdW-DF2": [0.44, 1.16, 1.4, 3.2, 4.5], "r²SCAN+rVV10": [0.18, 1.05, 2.5, 4.1, 5.3], "optB88-vdW": [0.57, 1.29, -0.1, 2.0, 3.5], "RPBE": [0.95, 1.57, -3.0, -0.4, 1.4], "bonds_at_the_saddle": "C–H 1.68 Å", "log10_prefactor": 13.4}], "P(CH3)3*": [{"step": "P(CH3)3* → P(CH3)3(g)", "values": "as above"}, {"step": "P(CH3)3* → P(CH3)2* + CH3*", "rev-vdW-DF2": [0.85, 1.66, -4.4, -1.4, 0.7], "r²SCAN+rVV10": [0.63, 1.66, -4.4, -1.4, 0.8], "optB88-vdW": [0.95, 1.71, -4.9, -1.8, 0.4], "RPBE": [1.01, 1.84, -6.2, -2.9, -0.5], "bonds_at_the_saddle": "C–P 2.58 Å", "log10_prefactor": 13.3}]}, "the_precursor_alone": {"about": "One dose and purge of the precursor on the clean face at 400 °C, in rev-vdW-DF2's simulation.", "gases_given_off_less_taken_up_per_nm2": {"Cu(P(CH3)3)(acac)(g)": -88, "P(CH3)3(g)": 88, "Cu(acac)2(g)": 38, "CH2CO(g)": 6.7, "Hacac(g)": 5.1, "H2O(g)": 2.6, "CH3CCH(g)": 2.4}, "left_on_each_nm2": {"CH3C(C)O*": 2.9, "CH2CC*": 1.2, "O*": 1.1, "CH3CC*": 0.084, "CH3C(CH)O*": 0.054}, "one_of_its_routes": "Cu(P(CH3)3)(acac)(g) → 1/2 Cu(s) + 1/2 Cu(acac)2(g) + P(CH3)3(g)", "steps": [{"step": "Cu(P(CH3)3)(acac)(g) → Cu(P(CH3)3)(acac)*", "values": "as above"}, {"step": "Cu(P(CH3)3)(acac)* → Cu(acac)* + P(CH3)3*", "values": "as above"}, {"step": "Cu(acac)* → Cu* + acac*", "times": "1/2", "values": "as above"}, {"step": "Cu(acac)* + acac* → Cu(acac)2*", "times": "1/2", "values": "as above"}, {"step": "Cu(acac)2* → Cu(acac)2(g)", "times": "1/2", "values": "as above"}, {"step": "P(CH3)3* → P(CH3)3(g)", "values": "as above"}, {"step": "Cu* → Cu(s)", "times": "1/2", "values": "as above"}]}, "by_thermodynamics": {"about": "Each reactant's most favourable overall reaction by itself or with the film, whatever its rate, among the calculated solids and this network's gases, by rev-vdW-DF2's free energy at 300 °C.", "Cu(P(CH3)3)(acac)": {"reaction": "2 Cu(s) + Cu(P(CH3)3)(acac)(g) → Cu3P(s) + 3 C(s) + CO2(g) + 4 CH4(g)", "electronic energy, and free energy at 200, 300 and 400 °C with each gas at 1 bar, in eV": {"rev-vdW-DF2": [-2.34, -4.97, -5.47, -5.94], "r²SCAN+rVV10": [-2.42, -5.05, -5.55, -6.03], "optB88-vdW": [-2.23, -4.86, -5.36, -5.83], "RPBE": [-2.19, -4.82, -5.31, -5.79]}, "agreement": "The functionals agree on the sign at 300 °C, where they differ by up to 0.24 eV, or 4% of its mean size."}, "H2O2": {"reaction": "2 Cu(s) + H2O2(g) → Cu2O(s) + H2O(g)", "electronic energy, and free energy at 200, 300 and 400 °C with each gas at 1 bar, in eV": {"rev-vdW-DF2": [-2.42, -2.42, -2.41, -2.4], "r²SCAN+rVV10": [-2.62, -2.61, -2.61, -2.6], "optB88-vdW": [-2.62, -2.61, -2.6, -2.6], "RPBE": [-2.12, -2.12, -2.11, -2.1]}, "agreement": "The functionals agree on the sign at 300 °C, where they differ by up to 0.50 eV, or 21% of its mean size."}}, "decomposition_in_the_gas": {"method": "Single points in Gaussian bases in our DFT code, on PBE0-D3(BJ) structures, for the single steps that a search with the learned potential OrbMol-v2 found likeliest. Saddles have transition-state theory's rates, and bonds that break without one a ceiling, from rejoining at every collision. The rates are for 10 Pa of the vapour in 100 Pa of N2, and are forward ones alone, so less is lost where the products rejoin. Surfaces, chains and routes of several steps aren't counted, and can be far faster. Against 5 measured rates of silanes' and aluminium alkyls' eliminations at high pressure, the rates were off by a mean factor of 18.1 in ωB97M-V, 19.8 in PBE0-D3(BJ) and 86.0 in r²SCAN-D4. As free-energy barriers, in ωB97M-V, 8 differences between them of over 0.2 eV (0.68 on average) were 29% off, and 100% had the right sign. So ωB97M-V missed our pass mark (tenfold, with differences under 50% off and 85% right in sign). No transition metal's rate was checked, nor the slowing at low pressure. These rates aren't in the simulation.", "Cu(P(CH3)3)(acac)": {"fastest_at_400_°C": "Cu(P(CH3)3)(acac) → Cu(acac) + P(CH3)3", "log10 of a ceiling on the calculated channels' forward rate per second at 200, 300 and 400 °C": {"ωB97M-V": [-0.7, 2.6, 4.8], "PBE0-D3(BJ)": [-2.0, 1.4, 3.9], "r²SCAN-D4": [-4.5, -0.6, 2.1], "ωB97M(2)": [-3.0, 0.6, 3.1], "CCSD(T)": [-1.6, 1.8, 4.1]}}, "H2O2": {"fastest_at_400_°C": "H2O2 → 2 OH", "doubts": ["The total lacks H2O2 → H2 + O2, which has no rate but may be faster."], "log10 of a ceiling on the calculated channels' forward rate per second at 200, 300 and 400 °C": {"ωB97M-V": [-11.9, -8.1, -5.5], "PBE0-D3(BJ)": [-11.1, -7.5, -4.9], "r²SCAN-D4": [-10.5, -7.0, -4.5], "ωB97M(2)": [-12.1, -8.3, -5.6], "CCSD(T)": [-11.5, -7.8, -5.2]}}}}, "simulated_growth": {"about": "Simulated every 25 °C. Growth is the metal's atoms a nm² in the last cycle, and counts from 0.15. It's unlimited, as in chemical vapour deposition, if it's over 30 or if a dose of the precursor by itself still deposits over a quarter as much after 200 to 1,900 s of it, on the shared steps, which lack any traps or routes that this cycle's add. That deposit may then still be changing, by tenfold or more. What one reactant deposits otherwise is named at about that share, and etching is a net loss of the metal. Such rates assume an endless supply of gas. Self-limited growth needn't be saturated, since the cycle may clear the residues that stop a reactant by itself. A window is where growth is self-limited, the metal's share of the deposit is within 9 at.% of the film's, the precursor doesn't go on depositing with its residues, and no foreign solid is named. One is named only if it's favoured at the end of every dose (in unlimited growth, of the precursor's), among the elements and the incomplete set of compounds, nearly all binary, that were calculated. The face also has to hold over one atom a nm² of each of its foreign elements, even if only in whole ligands, so a solid may be favoured within a window too. Of several, the one that gains most for each of its atoms is named, though another may be more stable. Wherever growth passed those tests as self-limited, up to five cycles were also run with the precursor's dose 100 times as long, and likewise with that of any co-reactant with Al or Zn. The precursor's part of a deposit is its metal, and that co-reactant's is all the rest. Unless that part was then under 4.5 atoms a nm², or under 7.5 times the usual growth, whole runs followed with the dose 10 and 100 times as long, and one that swings gives its mean. A rise from one length to the next is steep if each usual dose's length adds over 0.15 atoms a nm², and over a quarter of the usual growth. Growth doesn't count as self-limited where that part passes 45 atoms a nm² (80 for the precursor on a metal, with a co-reactant of Si or B, or with one of Al or Zn where the precursor alone deposits under 0.15) with or after a steep rise, even if it then levels off. Where the hundredfold dose gave under 45, but over 13.5 and over 22.5 times the usual growth, a dose 1,000 times as long was run too, which counts only if its own rise is steep. All those runs start from the clean face, which a longer dose can poison sooner, so a rise can be missed. The amounts are given up to 400 °C, and not for the further runs. All four functionals put every checked deposition from a halide, a carbonyl or RuO4 too far uphill, by about half of its enthalpy's mean size, so a lack of growth, or etching, may be false even where they agree.", "doubt": "At 200 °C in r²SCAN+rVV10 the deposit rises in step with the precursor's dose, though the precursor alone deposits almost nothing. That run has only the shared steps, and may crowd the precursor's own O, N or Si differently, so either result may be false. The precursor's carbon has no sink in the model's main runs, so any that stays shuts the face, and limits the growth by assumption. A lack of deposition by the precursor alone, or a window's upper end, is therefore no sign that it's stable. In the other limit, if its carbon can also become graphite with no barrier, which may be too easy, the precursor alone first goes on depositing at 50 °C in rev-vdW-DF2. Only bare C atoms and chains become graphite, so any other fragments can jam the face, and delay that by over 100 K. Near or below the simulated amounts of O*, DFT's layers rebuild the face or react, so their saturation is unsure, and a real face may go on reacting.", "rev-vdW-DF2": {"outcomes": {"50 to 650 °C": "unlimited growth, with solid C favoured"}, "°C": [100, 150, 200, 250, 300, 350, 400], "Cu in a cycle": [150, 2200, 71000, 14000, 1000, 600, 2300], "Cu from the precursor alone, with no sink for its carbon": [19000, 2100, 0.0054, 0, 0.014, 0.017, 0], "Cu from the precursor alone, if its residues can form solids, and its carbon graphite, with no barrier": [19000, 2100, 0.0055, 0, 0.014, 0.017, 0], "still_changing_in_the_last_cycle": "50 to 75 and 550 to 600 °C", "C left in broken ligands by its first dose": [0.78, 3.4, 10, 17, 17, 14, 13]}, "r²SCAN+rVV10": {"outcomes": {"50 °C": "no growth of Cu, with solid C favoured", "75 to 175 °C": "unlimited growth, with solid C favoured", "200 °C": "growth, with solid C favoured; the deposit rises steeply with a longer dose of Cu(P(CH3)3)(acac), to several layers", "225 to 650 °C": "unlimited growth, with solid C favoured"}, "°C": [100, 150, 200, 250, 300, 350, 400], "Cu in a cycle": [0.73, 50, 8.3, 2100, 85, 56, 230], "Cu from the precursor alone, with no sink for its carbon": [2600, 13000, 0, 0, 0, 0.0063, 0.011], "Cu from the precursor alone, if its residues can form solids, and its carbon graphite, with no barrier": [2600, 13000, 0, 0, 0, 0.01, 0.021], "atoms a nm² in a cycle with longer doses of Cu(P(CH3)3)(acac)": {"200 °C": {"times as long": [1, 10, 100], "Cu": [8.3, 230, 4400]}}, "still_changing_in_the_last_cycle": "75, 150 and 625 to 650 °C", "C left in broken ligands by its first dose": [4.6, 7.6, 13, 12, 17, 17, 16], "at_50_°C_where_the_cycles_give_no_growth": {"left_on_each_nm2": {"O*": 8.0, "CH3C(CH)O*": 3.6, "CH3C(O)O*": 2.2}, "most_limiting_step": "CH3C(O)CHC(CH2)O* + O* → CH3C(O)CHC(O)CH2O*, in the dose and purge of Cu(P(CH3)3)(acac). Its barrier on the bare face is 1.11 eV. Made ten times faster both ways, it raises the growth a few cycles later from 0.04 to 0.079, the most of 2 tried that pile up no residue. Over the last 20 of 200 more cycles the mean growth is 0.066 with that haste, and 0.036 without."}}, "optB88-vdW": {"outcomes": {"50 to 650 °C": "unlimited growth, with solid C favoured"}, "°C": [100, 150, 200, 250, 300, 350, 400], "Cu in a cycle": [1500, 71000, 75000, 35000, 2800, 490, 680], "Cu from the precursor alone, with no sink for its carbon": [56000, 74000, 0.02, 0.01, 0.029, 0.029, 0], "the same if its residues can form solids": [56000, 74000, 0.025, 0.017, 0.029, 0.062, 0.11], "Cu from the precursor alone, if its residues can form solids, and its carbon graphite, with no barrier": [56000, 74000, 0.025, 0.017, 0.029, 0.062, 0.12], "still_changing_in_the_last_cycle": "75 to 100 and 600 to 625 °C", "C left in broken ligands by its first dose": [0.081, 0.45, 4.9, 16, 17, 15, 12]}, "RPBE": {"outcomes": {"50 to 100 °C": "no growth of Cu", "125 to 375 °C": "no growth of Cu, with solid Cu2O favoured", "400 to 650 °C": "no growth of Cu"}, "°C": [100, 150, 200, 250, 300, 350, 400], "Cu in a cycle": [0, 0, 0, 0, 0, 0, 0], "Cu from the precursor alone, with no sink for its carbon": [0, 0, 0, 0, 0, 0, 0], "Cu from the precursor alone, if its residues can form solids, and its carbon graphite, with no barrier": [0, 0, 0, 0, 0, 0, 0], "C left in broken ligands by its first dose": [0, 0, 0, 0, 0, 0, 0], "at_400_°C_where_the_cycles_give_no_growth": {"left_on_each_nm2": {"O*": 6.7}, "most_limiting_step": "Cu(P(CH3)3)(acac)* → Cu(P(CH3)3)* + acac*, in the dose and purge of Cu(P(CH3)3)(acac). Its barrier on the bare face is 0.37 eV. Made ten times faster both ways, it raises the growth a few cycles later from 8.6e-06 to 8.6e-05, the most of 41 tried that pile up no residue. Over the last 20 of 200 more cycles the mean growth is 8.6e-05 with that haste, and 8.6e-06 without."}}, "rev-vdW-DF2, if every adsorbate crowds every other": {"50 to 150 °C": "no growth of Cu, with solid CuO favoured", "175 to 200 °C": "no growth of Cu, with solid C favoured", "225 to 375 °C": "no growth of Cu, with solid CuO favoured", "400 to 425 °C": "no growth of Cu, with solid Cu2O favoured", "450 to 650 °C": "unlimited growth, with solid C favoured"}}, "one_simulated_cycle": {"about": "Cycle 100 of rev-vdW-DF2's simulation at 50 °C, on each nm². Only the largest amounts are given.", "doses": [{"dose": "Cu(P(CH3)3)(acac)", "gases_given_off_less_taken_up": {"Cu(P(CH3)3)(acac)(g)": -5.3, "P(CH3)3(g)": 5.1, "Cu(acac)2(g)": 1.9, "H2O(g)": 1.5, "CH3C(O)CHCO(g)": 0.65, "CO2(g)": 0.39, "CO(g)": 0.35}, "left_after_its_purge": {"O*": 4.3, "CH3C(O)O*": 2.2, "Cu(CH3C(O)CHC(CH2)O)(P(CH3)3)*": 0.64, "CH3C(CH)O*": 0.54, "CH3C(O)CHC(CH2)O*": 0.22, "P(CH3)3*": 0.095}}, {"dose": "H2O2", "gases_given_off_less_taken_up": {"H2O(g)": 7.6, "H2O2(g)": -6.8, "CO2(g)": 1.7, "CH3C(O)CHO(g)": 0.91, "P(CH3)3(g)": 0.19}, "left_after_its_purge": {"O*": 6.8, "CH3C(O)O*": 2.2, "P(CH3)3*": 0.54, "CH3C(CH)O*": 0.47}}], "atoms_still_piling_up_in_each_cycle": {"O": 0.045, "H": 0.026, "C": 0.025}}, "simulated_window_up_to_400_°C": {"rev-vdW-DF2": "none", "r²SCAN+rVV10": "none", "optB88-vdW": "none", "RPBE": "none", "agreement": "No functional has one.", "rev-vdW-DF2, if every adsorbate crowds every other": "none"}}